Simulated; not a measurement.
{"formula": "V2O5", "space_group": "Pmmn", "property": "infrared spectrum", "method": {"name": "r²SCAN+rVV10, from the harmonic vibrations at Γ and the Born charges, with the response to a field in r²SCAN", "program": "dft", "known_error": "In our tests of r²SCAN on 200 measured infrared and Raman lines of 41 crystals, half of the frequencies were within 1.6% and nine in ten within 7%, soft ones worst, but no intensity was compared with a measurement."}, "notes": ["By symmetry, the optical modes are 7Ag + 3B1g + 4B2g + 7B3g, seen in Raman spectra alone; 6B1u + 6B2u + 3B3u, seen in infrared spectra alone; and 3Au, seen in neither.", "The lines are at their harmonic, transverse frequencies. Stability away from Γ wasn't calculated. Only some are described one by one, mostly the strongest. Intensities are areas, averaged over directions and for a mole of the formula as it's written. A relative one has the largest as 100, and is null where symmetry forbids the line. Brackets give the direction of the field that is absorbed. Only the main shares of the kinetic energy are given. A line with no motion named may still stretch bonds.", "The remaining notes are on the crystal's structure and ground state.", "A real form can lie above another if it is made at high pressure or temperature. DFT can also misrank two forms, as r²SCAN puts rutile above anatase, and hcp Co above bcc.", "In our tests on thirteen oxides of pentavalent V, the gap in r²SCAN was from 13% narrower than the measured one to 30% wider, and more often wider."], "caution": "The crystal's structure or ground state is in some doubt; see the notes after the results.", "values": {"infrared_active_lines": 15, "strongest_line_cm-1": 500, "its_intensity_km_per_mol": 4129, "total_intensity_km_per_mol": 12111, "highest_polar_longitudinal_frequency_cm-1": 1104, "lines": [{"frequency_cm-1": 64, "symmetry": "Au", "relative_intensity": null, "raman_active": false, "kinetic_energy": "V 62%, O 38%"}, {"frequency_cm-1": 214, "symmetry": "B3u (∥ a)", "relative_intensity": 6, "raman_active": false, "kinetic_energy": "O 98%"}, {"frequency_cm-1": 295, "symmetry": "B3u (∥ a)", "relative_intensity": 15, "raman_active": false, "kinetic_energy": "O 72%, V 28%"}, {"frequency_cm-1": 337, "symmetry": "B2u (∥ b)", "relative_intensity": 60, "raman_active": false, "kinetic_energy": "O 64%, V 36%"}, {"frequency_cm-1": 432, "symmetry": "B2u (∥ b)", "relative_intensity": 28, "raman_active": false, "kinetic_energy": "O 83%, V 17%"}, {"frequency_cm-1": 481, "symmetry": "B1u (∥ c)", "relative_intensity": 4, "raman_active": false, "kinetic_energy": "O 69%, V 31%"}, {"frequency_cm-1": 500, "symmetry": "B3u (∥ a)", "relative_intensity": 100, "raman_active": false, "kinetic_energy": "O 86%", "motion": "stretches V–O"}, {"frequency_cm-1": 796, "symmetry": "B2u (∥ b)", "relative_intensity": 49, "raman_active": false, "kinetic_energy": "O 95%", "motion": "stretches V–O"}, {"frequency_cm-1": 1019, "symmetry": "B1u (∥ c)", "relative_intensity": 28, "raman_active": false, "kinetic_energy": "O 77%, V 23%", "motion": "stretches V–O"}, {"frequency_cm-1": 1036, "symmetry": "Ag", "relative_intensity": null, "raman_active": true, "kinetic_energy": "O 76%, V 24%", "motion": "stretches V–O"}], "all_absorbing_lines_cm-1": [84, 162, 214, 283, 295, 308, 337, 366, 432, 481, 500, 636, 796, 1016, 1019], "their_relative_intensities": [1, 0, 6, 0, 15, 0, 60, 0, 28, 4, 100, 0, 49, 0, 28]}, "structure": {"origin_choice": 2, "cell": {"a": 3.535, "b": 11.564, "c": 4.222}, "sites": [["V", "4e", 0.25, 0.1018, 0.1119], ["O", "2a", 0.25, 0.25, 1.0065], ["O", "4e", 0.25, 0.1032, 0.4853], ["O", "4e", 0.25, 0.5687, 0.9962]], "relaxed_in": "r²SCAN+rVV10", "starting_structure": "a calculated one from the Materials Project"}, "measured": ["The measured highest Raman-active phonon that isn't an LO mode is 994 cm⁻¹, by Raman spectroscopy, on a powder (Ruan et al., Nature Communications, 2022).", "A measured frequency includes anharmonicity, which a harmonic one leaves out, and a mode that the measurement doesn't see can lie higher."], "ground_state": {"method": "r²SCAN+rVV10", "program": "dft", "energy_above_hull_meV_per_atom": 13, "magnetic_order": "none"}, "notes_on_the_results": {"notes": ["The Born charges, as means over directions and each element's atoms, are 5.59 for V and −2.23 for O.", "The remaining notes are on the crystal's structure and ground state.", "The crystal's relaxation moved far from the starting structure.", "The crystal lies 13 meV per atom above another structure of this formula, one from our own calculations in space group P4/n."]}, "run_times": {"this_property": ["r²SCAN+rVV10 finite-difference Γ-point phonons with their ground state (14 atoms, 100 k-points): 8.0 min on 16 vCPUs (AMD EPYC).", "r²SCAN DFPT permittivity and Born charges with their ground state (14 atoms, 100 k-points, 400-point k-mesh for the field's response in a reduced basis): 2.9 min on 16 vCPUs (AMD EPYC).", "Together these used 2.9 vCPU-hours."]}}